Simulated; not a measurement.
{"formula": "Ti2Rh2BiSb", "space_group": "Pm", "property": "relaxed structure and formation energy", "method": {"name": "r²SCAN", "program": "dft", "known_error": "On compounds other than oxides and halides in our tests, it missed measured formation enthalpies by 0.06 eV per atom and volumes by 1.6% on average. Its competing phases and elements may have used any of our builds. Put on one zero, their energies agreed within 0.13 meV per atom in nine of ten, but about one magnetic run in fifty ended in another state."}, "notes": ["A learned potential took the relaxation's first steps, and DFT finished it. No distortion of lower symmetry was looked for, except any that an order of spins or orbitals brings, so the crystal may be unstable against one.", "The values with spin–orbit coupling rest on a further run, with no atom moved. All the others leave it out. In our tests on four compounds of Pb, formation energies lay 0.12 eV per atom below measured enthalpies on average without the coupling, and 0.03 below with it.", "The hull is built from a list of measured and predicted phases of these elements, in the same method. Most of those were relaxed by a learned potential and then loosely by DFT, which in a few left the potential's cell as it was.", "In our tests the cohesive energies of 22 transition metals missed by 0.4 eV per atom on average, and a compound carries its elements' errors in proportion.", "Without spin–orbit coupling, which lowers free atoms of Tl, Pb, Bi and Po, the cohesive energy is too high.", "A label such as Ti1 counts that element's sites, in the structure's order.", "Our list of phases has no other structure of this formula, so none was compared."], "caution": "Some of these results are doubtful; see the notes after them.", "values": {"formation_energy_eV_per_atom": -0.771, "energy_above_hull_meV_per_atom": 1, "cohesive_energy_eV_per_atom": 4.95, "band_gap_eV": 0.91, "gap_is_direct": true, "least_direct_gap_eV": 0.91, "density_g_per_cm3": 8.95, "volume_Å3_per_atom": 19.55, "magnetic_order": "none", "formation_energy_with_spin_orbit_eV_per_atom": -0.745, "band_gap_with_spin_orbit_eV": 0.86, "least_direct_gap_with_spin_orbit_eV": 0.87, "dimensions_of_bonding": 3, "is_polar": true, "nearest_neighbours_Å": {"Ti–Rh": 2.58, "Rh–Sb": 2.63, "Rh–Bi": 2.68}, "neighbours": {"Ti1 and Ti6": "4 Rh at 2.63 to 2.71 Å, 2 Sb at 3.06 to 3.10 Å and 4 Bi at 3.07 to 3.12 Å", "Ti2": "4 Rh (1 at 2.60, 1 at 2.61 and 2 at 2.65 Å), 5 Sb (1 at 3.06, 2 at 3.07 and 2 at 3.08 Å) and 1 Bi at 3.10 Å", "Ti3 and Ti8": "4 Rh at 2.58 to 2.74 Å, 2 Bi at 3.07 to 3.09 Å and 4 Sb at 3.06 to 3.08 Å", "Ti4 and Ti5": "4 Rh at 2.62 to 2.80 Å, 3 Sb at 3.04 to 3.06 Å and 3 Bi at 3.09 to 3.12 Å", "Ti7": "4 Rh (2 at 2.68 and 2 at 2.69 Å), 1 Sb at 3.07 Å and 5 Bi (2 at 3.09, 2 at 3.10 and 1 at 3.14 Å)", "Rh1, Rh2 and Rh8": "4 Ti at 2.58 to 2.70 Å, 3 Sb at 2.64 to 2.66 Å and 1 Bi at 2.71 to 2.72 Å", "Rh3, Rh6 and Rh7": "4 Ti at 2.62 to 2.74 Å, 2 Sb at 2.63 to 2.64 Å and 2 Bi at 2.70 to 2.71 Å", "Rh4": "4 Ti (2 at 2.68, 1 at 2.71 and 1 at 2.73 Å) and 4 Bi (1 at 2.68 and 3 at 2.69 Å)", "Rh5": "1 Sb at 2.63 Å, 4 Ti (1 at 2.63, 2 at 2.65 and 1 at 2.80 Å) and 3 Bi (2 at 2.69 and 1 at 2.70 Å)", "Bi1, Bi2, Bi3 and Bi4": "4 Rh at 2.68 to 2.72 Å and 6 Ti at 3.07 to 3.14 Å", "Sb1, Sb2, Sb3 and Sb4": "4 Rh at 2.63 to 2.66 Å and 6 Ti at 3.04 to 3.10 Å"}, "lowest_mixture_of_other_formulas": [{"formula": "TiRhBi", "space_group": "F-43m", "share_of_atoms": 0.5, "formation_energy_eV_per_atom": -0.603, "structure_is_from": "OQMD"}, {"formula": "TiRhSb", "space_group": "F-43m", "share_of_atoms": 0.5, "formation_energy_eV_per_atom": -0.941, "structure_is_by_analogy": true}], "energy_above_that_mixture_meV_per_atom": 1}, "structure": {"cell": {"a": 10.682, "b": 4.357, "c": 10.698, "beta": 109.5}, "sites": [["Ti", "1a", 0, 0, 0], ["Ti", "1a", 0.2458, 0, 0.7508], ["Ti", "1a", 0.4971, 0, 0.5032], ["Ti", "1a", 0.7474, 0, 0.2573], ["Ti", "1b", 0.1227, 0.5, 0.383], ["Ti", "1b", 0.3723, 0.5, 0.1274], ["Ti", "1b", 0.6205, 0.5, 0.8758], ["Ti", "1b", 0.8745, 0.5, 0.6264], ["Rh", "1a", 0.0021, 0, 0.7515], ["Rh", "1a", 0.2455, 0, 0.5073], ["Rh", "1a", 0.5026, 0, 0.2581], ["Rh", "1a", 0.747, 0, 0.002], ["Rh", "1b", 0.1241, 0.5, 0.1217], ["Rh", "1b", 0.368, 0.5, 0.8728], ["Rh", "1b", 0.6168, 0.5, 0.623], ["Rh", "1b", 0.8732, 0.5, 0.3848], ["Bi", "1a", 0.2477, 0, 0.2547], ["Bi", "1a", 0.4964, 0, 0.0033], ["Bi", "1a", 0.7483, 0, 0.7514], ["Bi", "1b", 0.8741, 0.5, 0.1305], ["Sb", "1a", 0.9971, 0, 0.5032], ["Sb", "1b", 0.1224, 0.5, 0.8755], ["Sb", "1b", 0.3715, 0.5, 0.6273], ["Sb", "1b", 0.6227, 0.5, 0.3788]], "relaxed_in": "r²SCAN", "before_relaxation": {"source": "a calculated one from the Open Quantum Materials Database", "space_group": "Pm", "cell": {"a": 10.734, "b": 4.378, "c": 10.748, "beta": 109.49}, "sites": [["Ti", "1a", 0, 0, 0], ["Ti", "1a", 0.2457, 0, 0.7505], ["Ti", "1a", 0.4975, 0, 0.5029], ["Ti", "1a", 0.748, 0, 0.2574], ["Ti", "1b", 0.1231, 0.5, 0.3829], ["Ti", "1b", 0.3727, 0.5, 0.1273], ["Ti", "1b", 0.6203, 0.5, 0.8752], ["Ti", "1b", 0.875, 0.5, 0.6263], ["Rh", "1a", 0.0026, 0, 0.7514], ["Rh", "1a", 0.2461, 0, 0.5074], ["Rh", "1a", 0.5034, 0, 0.2582], ["Rh", "1a", 0.7469, 0, 0.0016], ["Rh", "1b", 0.1241, 0.5, 0.1216], ["Rh", "1b", 0.3675, 0.5, 0.8722], ["Rh", "1b", 0.6169, 0.5, 0.6223], ["Rh", "1b", 0.8738, 0.5, 0.3851], ["Bi", "1a", 0.2482, 0, 0.2545], ["Bi", "1a", 0.4963, 0, 0.0029], ["Bi", "1a", 0.7486, 0, 0.751], ["Bi", "1b", 0.874, 0.5, 0.1302], ["Sb", "1a", 0.9977, 0, 0.503], ["Sb", "1b", 0.1223, 0.5, 0.8757], ["Sb", "1b", 0.3718, 0.5, 0.6271], ["Sb", "1b", 0.6232, 0.5, 0.3784]]}}, "notes_on_the_results": {"notes": ["The formation energy is relative to ω-Ti (lower in r²SCAN than its usual form), fcc Rh, rhombohedral Bi and rhombohedral Sb.", "No moments survive from a start with parallel spins.", "The band gap is direct, at Γ. The conduction bands are as low at the zone-boundary point k = (0, 0.5, 0), to within 0.01 eV. Here k is in the reciprocal axes of the conventional cell.", "Spin–orbit coupling changes the gap by at most a third, and on average narrows the direct gaps by under a third of the least one, so the bands are taken not to be inverted by it. Its band edges weren't searched for again with spin–orbit coupling, so its gap with that may be too wide.", "Without spin–orbit coupling, a narrow gap in r²SCAN of a compound of Sb, Te, Hg or Tl can be too wide as well as too narrow."]}, "run_times": {"relaxation_and_ground_state": ["The learned potential PET-MAD, first guess at the structure, which DFT may not use (24 atoms): 14 s on 4 vCPUs (Intel Xeon).", "r²SCAN single point, 3 runs (24 atoms): from 22 s (24 k-points, spin-polarised) to 38 s (128 k-points) on 16 vCPUs (AMD EPYC), summing to 82 s.", "r²SCAN single point (24 atoms, 24 k-points): 29 s on 4 vCPUs (AMD EPYC).", "r²SCAN relaxation (24 atoms, 48 k-points, 4 steps): 26 s on 16 vCPUs (AMD EPYC).", "r²SCAN single point with band energies, 2 runs (24 atoms, 48 k-points): 18 s (bands at 10 k-points) and 42 s (bands at 96 k-points) on 16 vCPUs (AMD EPYC).", "r²SCAN+SOC single point with band energies (24 atoms, 24 k-points, bands at 13 k-points): 57 s on 16 vCPUs (AMD EPYC).", "Together these used 63 vCPU-minutes."]}}